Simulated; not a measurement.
{"title": "A matched pair for the selective deposition of HfO₂: HfCl₄, with EtOH as the inhibitor, on W(110) and on SiO₂", "precursor": "HfCl₄ [hafnium tetrachloride]", "inhibitor": "EtOH [ethanol]", "co-reactant": "H₂O [water]", "series": ["Selective deposition: HfCl₄ [hafnium tetrachloride], after EtOH [ethanol], on two surfaces. The first is each member in turn, and the second is amorphous SiO₂ with 4.1 OH per nm²", "Selective deposition: each precursor, after EtOH [ethanol], on two surfaces. The first is bare W(110), and the second is amorphous SiO₂ with 4.1 OH per nm²", "Selective deposition: HfCl₄ [hafnium tetrachloride], after each inhibitor, on two surfaces. The first is bare W(110), and the second is amorphous SiO₂ with 4.1 OH per nm²"], "method": "Plane-wave PAW DFT, on periodic slabs. Learned potentials quenched any glass and proposed the poses and paths, and r²SCAN+rVV10 refined the lowest, so it gives the structures, bond lengths and charges. The other functionals' energies are single points on those structures, with hybrids only where the slab has a gap. A lower pose or path may exist, and only a few sorts of first reaction were searched. On a layer those were up to three sorts at what is left of the surface, and one attack on the inhibitor.", "known_errors": "Such calculations failed our test of whether they predict a measured selectivity. A kinetic rule, which we fixed beforehand, turned their energies into a call of growth on one surface, on the other, or with no selectivity. It was right for 22 of 50 published cases (44%), where always saying “no selectivity” is right for 25. Of the 25 selective cases it got 6 and had 3 backwards, and it called 9 of the other 25 selective. Where all the functionals agreed it was right for 19 of 38. On 24 further cases it got 11, as does that same guess. This tests the slabs, the energies and that rule together, and says nothing of any one energy's accuracy. The simpler comparisons of rates that are given here weren't tested themselves, and neither they nor the methods' agreement should be read as a forecast of whether or where a film grows. Each surface is one small, ideal patch, which is taken to stay as it is. A rate is that of the most reactive site that was found, however scarce, so a face with few such sites can seem as reactive as one with many. Steps, grain boundaries, dirt, later reactions, the precursor's decomposition in the gas and the growth of nuclei are left out, so a ratio of first steps' rates isn't a film's selectivity. This method's transition states missed our check against measurements: r²SCAN+rVV10 put 18 of 19, mostly of small molecules on silicon and metals, lower against the gas than experiments do, and was off by 0.38 eV on average (76% of their mean size, or 3.7 decades in a rate at 250 °C), and rev-vdW-DF2 by 0.30 eV (59%). A second check judged r²SCAN+rVV10's mean errors by pass marks that we fixed beforehand. Its measurements are mostly of small molecules, and its desorptions mostly of weakly bound ones, near 200 K. The 55 free-energy barriers to desorption from metals were 22% off, mostly too high, which passes, but is no better than guessing one value for all (rev-vdW-DF2 was 30% off, mostly too low, and misses). Without Au and Ag r²SCAN+rVV10's error is 32%, which would miss. The 31 on bare oxides and graphite were 18% off, which passes (rev-vdW-DF2 was 29% off, and misses). The 20 prefactors of desorption were 1.5 decades off, mostly too high, which only just passes, but is no better than guessing one value for all. The 16 free-energy barriers to a first reaction on metals were 26% off, mostly too low, which misses (rev-vdW-DF2 was 26% off, mostly too low, and misses). The 14 free-energy barriers to a layer's decomposition on metals were 51% off, mostly too high, which misses, and is no better than guessing one value for all (rev-vdW-DF2 was 50% off, and misses). The worst was four times too high, in a perfect layer that left its fragments no free site, and 3 more layers gave no value. The 10 chances that a precursor reacts at a collision were 4.2 decades off, too high in 8, which misses, and is no better than guessing one value for all (rev-vdW-DF2 was 4.0 decades off, too high in 8, and misses). About half of those references are our estimates from the dose that saturates a face, whereas the calculation is for its best site. The 12 chances that H₂ or CH₄ reacts at a collision with a metal were 1.6 decades off, too high in 12, which passes (rev-vdW-DF2 was 1.0 decades off, too high in 10, and passes). The 43 full layers' densities were 27% off, which misses. On metals the outcome was right for 42 of 43 molecules that react on heating, and 18 of 27 that leave whole, which misses. Another 5 of its slowest cases hadn't ended. No rate was checked for a precursor of Mo, Ru or Hf, on a native oxide, or for any precursor on a layer. The SiO₂ slab isn't in its lowest form. The values here count from the slab as it was prepared, unless they say otherwise.", "definitions": "Energies are electronic ones, in eV, with no zero-point term. A binding energy, a top and a reaction energy count from the surface and the molecule apart, and are negative where they lie lower. A reaction's top is its highest saddle, or what stands in for one, and its products may lie higher still. Its barrier is that top above the whole molecule's bound state, as it's given. No barrier was searched between that state and the gas or a path's start, so the desorption barrier is taken as the binding's size. A reaction's values are those of the site where its path was followed, and its product may lie lower at another. A table of the fastest reaction's rates takes each method's own fastest at each temperature. But on a layer each reaction's way in from the gas was followed too, and gives the top where it's the harder step. A layer's loss counts from the intact layer, with any co-reactant apart. It's that of one of the better-held molecules, so a weaker one may go sooner, and the last ones later. A method that has no value for it is given r²SCAN+rVV10's in the fates. Those and the uptakes are a freshly dosed layer's, before any co-reactant. A star marks what is bound to the surface, and ·H a molecule or ligand that has taken up a hydrogen.", "rates": {"about": "Rates are by transition-state theory, from each named method's energies on r²SCAN+rVV10's structures, with a value for each temperature. The spread is the range of the methods' logarithms. rev-vdW-DF2 and optB88-vdW are close kin, so their agreement shows little. Gases are ideal, with their translation, rigid rotation, symmetry number and spin. Calculated vibrations are r²SCAN+rVV10's harmonic ones, of the whole molecule and of the surface's light atoms that it engages. A small imaginary one counts as real, and any under 50 cm⁻¹ is raised to that. Vibrations from the clean face are r²SCAN+rVV10's harmonic ones for the same sort of state without the inhibitor, so they leave out any entropy that crowding takes. Estimated vibrations come from a rule of ours, which turns a gas's rigid motions into soft vibrations and is fitted to calculated ones, so their prefactors are only typical ones. On 919 calculated states, most of them outside that fit, it misses the free energy's thermal part by 12% on average (about 13-fold in a rate at 280 °C), and by far more with bulky ligands, so it's shifted to match a like calculated state where there is one. Every site is taken to cover 0.2 nm², to match the calculated one, to ignore its neighbours and to trap each molecule that strikes it while it's empty. Desorption follows from that by detailed balance. “At once” marks a constant over kT/h, about 10¹³ s⁻¹, where this theory fails and no spread is given. A reaction's rate is how fast an unreacted site is converted for good, if that were its only reaction. A product can fall back until its by-product leaves, or until a further step uses it up, which is assumed to take a second. Only the time that a site spends unreacted is counted, so a rate can exceed that step's. A layer's group that leaves as a molecule counts as lost only once it's in the gas. An H atom that splits off an arriving molecule on a metal is assumed not to return. The rate includes the wait for a molecule, so it can't exceed the collisions, and methods that all reach that limit may still differ on the barrier. Tunnelling, other conformers and a weakly bound molecule's free gliding are left out, so the spread isn't the whole error. These are single steps on an ideal face, and not rates of growth.", "celsius": [150, 250, 350], "pressures_Pa": {"precursor": 10, "inhibitor": 100, "co-reactant": 100}}, "surfaces": {"W(110)": {"is": "bare W(110)", "work_function_eV": {"r²SCAN+rVV10": 4.99}}, "SiO₂": {"is": "amorphous SiO₂ with 4.1 OH per nm²", "note": "This is one patch of 1.5 nm² of one glass, whose sites differ from each other and from other patches'. It has strained small rings, and hollows about 5 Å deep.", "slab's_band_edges_from_the_vacuum_eV": {"r²SCAN+rVV10": {"highest_filled": -8.15, "lowest_empty": -1.93}, "HSE06-D3(BJ)": {"highest_filled": -9.09, "lowest_empty": -1.75}}}}, "precursor_on_the_clean_surfaces": {"W(110)": {"cell": "1.13 nm², 64 atoms before the gas, 3×3 k-points and 510 eV", "whole_molecule": {"held_by": "4 bonds between its Hf and the face's W and 3 bonds between its Cl and the face's W", "shortest_distances_Å": {"its Hf to the face's W": 2.76, "its Cl to the face's W": 2.51}, "its_most_stretched_bond": "Hf–Cl, by 10%", "bader_charge_of_the_bound_molecule_e": -0.65, "binding_energy_eV": {"r²SCAN+rVV10": -3.09, "rev-vdW-DF2": -2.74, "optB88-vdW": -2.7, "spread": "0.39 eV (13%)"}, "vibrations": "calculated", "desorption": {"log10_prefactor_per_second_at_250_C": 17.4, "log10_rate_constant_per_second": {"r²SCAN+rVV10": [-18.1, -11.3, -6.7], "rev-vdW-DF2": [-14.0, -8.0, -3.9], "optB88-vdW": [-13.5, -7.6, -3.6], "spread": [4.6, 3.7, 3.1]}}}, "fastest_reaction_by_r²SCAN+rVV10_at_250_C": {"equation": "HfCl₄ → HfCl₃* + Cl*", "doubts": ["Some of these results are doubtful; see the notes after them."], "sort": "scission of its Hf–Cl bond", "lengths_at_its_top_Å": {"Hf–Cl, parting": 3.27}, "bader_charge_of_the_gas's_atoms_at_its_end_e": -1.16, "reaction_energy_eV": {"rev-vdW-DF2": -2.66, "optB88-vdW": -2.48}, "vibrations": "calculated", "log10_prefactor_per_second_at_250_C": 12.2, "notes_on_the_results": {"doubts": ["By r²SCAN+rVV10 at 250 °C its product mostly falls back, so its rate rests on the assumed further step, and would be higher if that is quicker, as when its parts move apart on the metal or one of them desorbs."]}}}, "SiO₂": {"cell": "1.45 nm², 101 atoms before the gas, 1×1 k-points and 540 eV", "whole_molecule": {"held_by": "2 bonds between its Hf and the face's O and 2 hydrogen bonds between its Cl and the face's H", "shortest_distances_Å": {"its Hf to the face's O": 2.32, "its Cl to the face's H": 2.36}, "its_most_stretched_bond": "Hf–Cl, by 6%", "bader_charge_of_the_bound_molecule_e": -0.04, "binding_energy_eV": {"r²SCAN+rVV10": -1.32, "rev-vdW-DF2": -1.03, "optB88-vdW": -1.28, "HSE06-D3(BJ)": -1.36, "ωB97M-V": -1.44, "spread": "0.41 eV (31%)"}, "vibrations": "calculated", "desorption": {"log10_prefactor_per_second_at_250_C": 17.4, "log10_rate_constant_per_second": {"r²SCAN+rVV10": [3.0, 5.7, 7.6], "rev-vdW-DF2": [6.4, 8.5, 9.9], "optB88-vdW": [3.5, 6.2, 8.0], "HSE06-D3(BJ)": [2.5, 5.4, 7.3], "ωB97M-V": [1.6, 4.6, 6.7], "spread": [4.8, 3.9, 3.2]}}}, "fastest_reaction_by_r²SCAN+rVV10_at_250_C": {"equation": "O–H* + HfCl₄ → O–HfCl₃* + HCl", "sort": "exchange of its Cl with the face's O–H", "lengths_at_its_top_Å": {"O–H, parting": 1.39, "H–Cl, forming": 1.43, "Hf–O, forming": 2.1}, "reaction_energy_with_the_by_product_in_the_gas_eV": {"r²SCAN+rVV10": -0.56, "rev-vdW-DF2": -0.43, "optB88-vdW": -0.59, "HSE06-D3(BJ)": -0.66, "ωB97M-V": -0.67, "spread": "0.24 eV (43%)"}, "desorption_barrier_of_the_by_product_eV": {"r²SCAN+rVV10": 0.5, "rev-vdW-DF2": 0.4, "optB88-vdW": 0.49, "HSE06-D3(BJ)": 0.43, "ωB97M-V": 0.49, "spread": "0.10 eV (20%)"}, "vibrations": "calculated", "log10_prefactor_per_second_at_250_C": 12.5}}}, "inhibitor_on_the_clean_surfaces": {"W(110)": {"cell": "1.13 nm², 64 atoms before the gas, 3×3 k-points and 540 eV", "whole_molecule": {"held_by": "1 bond between its O and the face's W", "shortest_distances_Å": {"its O to the face's W": 2.19}, "bader_charge_of_the_bound_molecule_e": 0.0, "binding_energy_eV": {"r²SCAN+rVV10": -1.14, "rev-vdW-DF2": -0.96, "optB88-vdW": -1.0, "spread": "0.18 eV (16%)"}, "vibrations": "calculated", "desorption": {"log10_prefactor_per_second_at_250_C": 16.3, "log10_rate_constant_per_second": {"r²SCAN+rVV10": [4.0, 6.3, 7.9], "rev-vdW-DF2": [6.1, 8.0, 9.4], "optB88-vdW": [5.6, 7.7, 9.1], "spread": [2.1, 1.7, 1.5]}}}, "fastest_reaction_by_r²SCAN+rVV10_at_250_C": {"equation": "EtOH → OEt* + H*, by O–H scission", "sort": "scission of its O–H bond", "lengths_at_its_top_Å": {"O–H, parting": 1.18}, "bader_charge_of_the_gas's_atoms_at_its_end_e": -1.14, "vibrations": "calculated", "log10_prefactor_per_second_at_250_C": 12.6}, "other_reactions": [{"equation": "EtOH → C₂H₅O* + H*, by C–H scission", "doubts": ["Some of these results are doubtful; see the notes after them."], "notes_on_the_results": {"doubts": ["Its reaction energy is that of a lower form of the product, to which no way was calculated."]}}]}, "SiO₂": {"cell": "1.45 nm², 101 atoms before the gas, 1×1 k-points and 540 eV", "whole_molecule": {"held_by": "1 hydrogen bond between its O and the face's H and 1 hydrogen bond between its H and the face's O", "shortest_distances_Å": {"its O to the face's H": 1.59, "its H to the face's O": 1.91}, "bader_charge_of_the_bound_molecule_e": 0.04, "binding_energy_eV": {"r²SCAN+rVV10": -1.0, "rev-vdW-DF2": -0.98, "optB88-vdW": -1.11, "HSE06-D3(BJ)": -1.01, "ωB97M-V": -0.96, "spread": "0.15 eV (15%)"}, "vibrations": "calculated", "desorption": {"log10_prefactor_per_second_at_250_C": 17.0, "log10_rate_constant_per_second": {"r²SCAN+rVV10": [6.3, 8.3, 9.7], "rev-vdW-DF2": [6.5, 8.5, 9.9], "optB88-vdW": [5.0, 7.3, 8.8], "HSE06-D3(BJ)": [6.1, 8.2, 9.6], "ωB97M-V": [6.7, 8.7, 10.0], "spread": [1.7, 1.4, 1.2]}}}, "fastest_reaction_by_r²SCAN+rVV10_at_250_C": {"equation": "OH* + EtOH → OEt* + H₂O", "doubts": ["Some of these results are doubtful; see the notes after them."], "sort": "condensation of its O–H with the face's O–H group", "lengths_at_its_top_Å": {"O–H, parting": 1.16, "Si–O, forming": 1.79, "H–O, forming": 1.18}, "reaction_energy_with_the_by_product_in_the_gas_eV": {"r²SCAN+rVV10": -0.16, "rev-vdW-DF2": -0.16, "optB88-vdW": -0.21, "HSE06-D3(BJ)": -0.16, "ωB97M-V": -0.19, "spread": "0.05 eV (31%)"}, "desorption_barrier_of_the_by_product_eV": "The products lie under 0.1 eV higher apart than where the path ended, which may be a strained state.", "vibrations": "calculated", "log10_prefactor_per_second_at_250_C": 11.5, "notes_on_the_results": {"doubts": ["A stretch of its way has no located saddle, and a higher one may lie there.", "One of its bonds parts where no saddle was located, so its saddle is that of another stage."]}}, "other_reactions": [{"equation": "EtOH → OEt* + H*, by O–H scission, opening one of the face's Si–O bonds", "notes_on_the_results": {"doubts": ["At 250 °C its product mostly falls back.", "A path with a saddle 0.37 eV lower was passed over, for its poorer product or its other stages."]}}]}}, "inhibitor_layers": {"W(110)": {"form": "a layer of C₂H₅O from EtOH, held by O–W bonds (EtOH → C₂H₅O* + ½ H₂)", "molecules_in_the_cell": 10, "molecules_per_nm2": 6.7, "height_Å": 4.8, "bonds_to_the_face": {"O–W": {"for_each_molecule": 2.0, "mean_Å": 2.15}}, "share_of_the_face_hidden_from_above": 0.98, "widest_opening_from_above_Å": 0.6, "widest_opening_with_one_missing_Å": 1.3, "energy_of_adding_the_first_eV": {"r²SCAN+rVV10": -1.84, "rev-vdW-DF2": -1.68, "optB88-vdW": -1.75, "spread": "0.16 eV (9%)"}, "loss_by_heat": {"equation": "C₂H₅O* → C₂H₅* + O*", "doubts": ["Some of these results are doubtful; see the notes after them."], "reaction_energy_eV": {"r²SCAN+rVV10": -1.39, "rev-vdW-DF2": -1.13, "optB88-vdW": -1.13, "spread": "0.26 eV (19%)"}, "vibrations": "calculated and estimated", "log10_rate_of_crossing_its_top_per_molecule_per_second": {"r²SCAN+rVV10": [4.7, 6.3, 7.5], "rev-vdW-DF2": [4.4, 6.1, 7.3], "optB88-vdW": [4.2, 6.0, 7.2], "spread": [0.5, 0.3, 0.3]}, "notes_on_the_results": {"doubts": ["In C₂H₅O* → C₂H₅* + O* nothing was followed to the gas. Its products lie where the path ended, which may be far above their lowest places. So the molecule may decompose nearly as fast as it crosses that top.", "A path with a saddle 0.19 eV lower was passed over, for its poorer product or its other stages.", "The layer is crowded, in that its weakest molecule gains 1.1 eV less than a lone one in r²SCAN+rVV10. Any one molecule's loss can relieve that, so a fast loss may only thin the layer."]}}, "loss_by_H₂O": {"equation": "C₂H₅O* + H₂O → EtOH + OH*", "doubts": ["Some of these results are doubtful; see the notes after them."], "reaction_energy_with_the_by_product_in_the_gas_eV": {"r²SCAN+rVV10": -0.55, "rev-vdW-DF2": -0.47, "optB88-vdW": -0.39, "spread": "0.16 eV (29%)"}, "vibrations": "calculated", "log10_rate_per_molecule_per_second": {"r²SCAN+rVV10": [5.8, 5.6, 5.3], "rev-vdW-DF2": [5.2, 4.6, 4.0], "optB88-vdW": [5.4, 4.7, 4.2], "spread": [0.6, 1.0, 1.3]}, "notes_on_the_results": {"doubts": ["This is of H₂O's binding. The face has rearranged under the bound molecule, in that 1 of its W–O bonds parted. The binding includes that, and no barrier to it was searched for.", "The layer is crowded, in that its weakest molecule gains 1.1 eV less than a lone one in r²SCAN+rVV10. Any one molecule's loss can relieve that, so a fast loss may only thin the layer."]}}}, "SiO₂": {"form": "a layer of C₂H₅O from EtOH, held by O–Si bonds, in place of some of the face's OH (EtOH + OH* → C₂H₅O* + H₂O)", "molecules_in_the_cell": 5, "molecules_per_nm2": 3.4, "height_Å": 2.1, "bonds_to_the_face": {"O–Si": {"for_each_molecule": 1.0, "mean_Å": 1.61}}, "hydrogen_bonds": {"the face's O–H to its O": {"for_each_molecule": 0.2, "mean_Å": 2.04}}, "share_of_the_face_hidden_from_above": 0.62, "widest_opening_from_above_Å": 4.2, "widest_opening_with_one_missing_Å": 4.8, "face's_protons_left_in_the_cell": {"O–H": 1}, "energy_of_adding_the_first_eV": {"r²SCAN+rVV10": -0.2, "rev-vdW-DF2": -0.21, "optB88-vdW": -0.29, "HSE06-D3(BJ)": -0.23, "ωB97M-V": -0.24, "spread": "0.09 eV (45%)"}, "loss_by_heat": {"equation": "C₂H₅O* + H* → EtOH", "doubts": ["Some of these results are doubtful; see the notes after them."], "reaction_energy_with_the_by_product_in_the_gas_eV": {"r²SCAN+rVV10": 2.22, "rev-vdW-DF2": 2.04, "optB88-vdW": 2.22, "HSE06-D3(BJ)": 2.13, "ωB97M-V": 2.23, "spread": "0.19 eV (9%)"}, "vibrations": "calculated", "log10_rate_per_molecule_per_second": {"r²SCAN+rVV10": [-8.2, -3.4, -0.4], "rev-vdW-DF2": [-6.0, -1.8, 0.8], "optB88-vdW": [-8.2, -3.4, -0.2], "HSE06-D3(BJ)": [-7.1, -2.7, 0.0], "ωB97M-V": [-8.3, -3.6, -0.7], "spread": [2.3, 1.8, 1.5]}, "notes_on_the_results": {"doubts": ["Another proposed path, which might be lower, came to nothing in DFT.", "The step C₂H₅O* + H* → EtOH uses up a cell's 1 remaining acidic H, so by itself it can take at most 1 of its 5 molecules, and only thins the layer."]}}, "loss_by_H₂O": {"equation": "C₂H₅O* + H₂O → EtOH + OH*", "doubts": ["Some of these results are doubtful; see the notes after them."], "reaction_energy_with_the_by_product_in_the_gas_eV": {"r²SCAN+rVV10": 0.12, "rev-vdW-DF2": 0.15, "optB88-vdW": 0.23, "HSE06-D3(BJ)": 0.16, "ωB97M-V": 0.18, "spread": "0.11 eV (92%)"}, "vibrations": "calculated", "log10_rate_per_molecule_per_second": {"r²SCAN+rVV10": [-9.5, -7.3, -5.9], "rev-vdW-DF2": [-9.6, -7.4, -5.9], "optB88-vdW": [-9.4, -7.3, -5.8], "HSE06-D3(BJ)": [-11.0, -8.6, -6.9], "ωB97M-V": [-10.9, -8.4, -6.8], "spread": [1.6, 1.3, 1.1]}, "notes_on_the_results": {"doubts": ["Another proposed path, which might be lower, came to nothing in DFT."]}}, "notes_on_the_results": {"doubts": ["By r²SCAN+rVV10 this form wouldn't be taken up in 100 s at 100 Pa and then stay for a second, between 100 and 300 °C, so the layer may not form."]}}}, "precursor_on_a_full_layer": {"W(110)": {"note": "These take the layer as given, though r²SCAN+rVV10 doesn't show it to stay at 150 or 250 or 350 °C.", "cell": "1.48 nm², with 164 atoms in the slab and its layer, 2×2 k-points and a cutoff of 540 eV", "whole_molecule": {"held_by": "no bond or hydrogen bond, going by distances", "shortest_distances_Å": {"its Hf to an inhibitor's H": 3.23}, "height_of_its_Hf_above_the_undisturbed_layer's_highest_heavy_atom_Å": 2.7, "bader_charge_of_the_bound_molecule_e": -0.06, "binding_energy_eV": {"r²SCAN+rVV10": -0.42, "rev-vdW-DF2": -0.38, "optB88-vdW": -0.55, "spread": "0.17 eV (40%)"}, "vibrations": "estimated", "desorption": {"log10_rate_constant_per_second": {"r²SCAN+rVV10": [12.8, "at once", "at once"], "rev-vdW-DF2": ["at once", "at once", "at once"], "optB88-vdW": [11.2, 12.3, 12.9]}}}, "other_reactions": [{"equation": "[C₂H₅O]* + HfCl₄ → Cl* + [C₂H₅O]HfCl₃, where the inhibitor's group is in square brackets", "doubts": ["Some of these results are doubtful; see the notes after them."], "r²SCAN+rVV10": {"reaction_energy_with_the_by_product_in_the_gas_eV": -0.86}, "notes_on_the_results": {"doubts": ["Its saddle wasn't followed down to the reactants and the products.", "The surface without what leaves was built afresh from the undisturbed layer, which gave a lower form than the search's own. No path to that form was searched."]}}]}, "SiO₂": "It wasn't calculated, since this layer isn't shown to stay at any of these temperatures, by any of the methods."}, "precursor_on_a_layer_with_one_molecule_missing": {"W(110)": {"note": "These take the layer as given, though r²SCAN+rVV10 doesn't show it to stay at 150 or 250 or 350 °C.", "cell": "1.48 nm², with 156 atoms in the slab and its layer, 2×2 k-points and a cutoff of 540 eV", "doubts": ["Some of these results are doubtful; see the notes after them."], "whole_molecule": {"held_by": "no bond or hydrogen bond, going by distances", "shortest_distances_Å": {"its Hf to an inhibitor's H": 2.86}, "height_of_its_Hf_above_the_undisturbed_layer's_highest_heavy_atom_Å": 2.8, "bader_charge_of_the_bound_molecule_e": -0.05, "binding_energy_eV": {"r²SCAN+rVV10": -0.39, "rev-vdW-DF2": -0.33, "optB88-vdW": -0.5, "spread": "0.17 eV (44%)"}, "vibrations": "estimated", "desorption": {"log10_rate_constant_per_second": {"r²SCAN+rVV10": ["at once", "at once", "at once"], "rev-vdW-DF2": ["at once", "at once", "at once"], "optB88-vdW": [11.9, 12.8, "at once"]}}}, "notes_on_the_results": {"doubts": ["The whole precursor also has a lower state between the inhibitors. In r²SCAN+rVV10 it lies at -1.29 eV from the gas, and a held structure on that way in at +0.00. The rates don't wait in it, and so may be too high where it's cool.", "The search met a form of the layer that lies 0.21 eV below the one that it was given, and its energies count from that."]}}, "SiO₂": "It wasn't calculated, since this layer isn't shown to stay at any of these temperatures, by any of the methods."}, "comparison": {"about": "These are calculated steps on ideal slabs, and no forecast of whether or where a film grows, even where the methods agree. A rule that we built on such steps called 22 of 50 published cases of selective deposition rightly (44%), where always saying “no selectivity” gets 25. What follows comes from the same states as the rates above. The precursor's uptake is how often an empty site gains it for at least a second. Where the bound molecule stays that long, every collision is assumed to count, less any that a calculated saddle before that state turns back. Otherwise it's the collisions times the chance of its likeliest reaction that leaves its central atom there. It has a range where a product can fall back or carry that atom off, or where the whole molecule, if it ignored its neighbours, would fill most sites but leaves within a second, as the further step that uses that state up takes a second or no time. Where r²SCAN+rVV10 has a by-product leave within that second, its calculated exit is the further step, and gives no range. By our own criterion the inhibitor stays where a lone molecule takes the layer's form within 100 s at 100 Pa, and then can't return to the gas within a second. A form that loses an H to a metal, or an acidic one to a bare metallic nitride's N or a metal's adsorbed O (whose hop to the metal is assumed), stays instead unless it's over 0.2 eV uphill in free energy, with that H adsorbed or gone as H₂ at 0.1 Pa, and always where we lack the H's energy. The layer is then taken to be complete, unless heat removes one of its molecules, or takes one over the top of a scission on a metal (other than a β hydrogen's), within a second, which may only thin it, and the precursor then has no rate. Nor has it where a form that wouldn't last crosses such a top, or loses one of two fragments other than H, sooner than it returns to the gas. Otherwise, where no form stays the surface is taken to be clean, though a few molecules may still break there, and where only another form does, whose layer wasn't calculated, the precursor has no rate. A layer is full by our own cut-off on what a further molecule gains, and a missing molecule's site is as it was before the inhibitor came. Further bonds, cross-links and reactions of a molecule's leftover ligands are left out, and only a few sorts of loss were searched. A form that has given off a by-product is assumed not to return, though on a hydroxylated oxide it might, by taking a neighbouring OH's proton.", "the_inhibitor's_fate": {"W(110)": {"r²SCAN+rVV10": ["thins or decomposes", "thins or decomposes", "thins or decomposes"], "rev-vdW-DF2": ["thins or decomposes", "thins or decomposes", "thins or decomposes"], "optB88-vdW": ["thins or decomposes", "thins or decomposes", "thins or decomposes"]}, "SiO₂": {"r²SCAN+rVV10": ["reacts too slowly to stay", "reacts too slowly to stay", "reacts too slowly to stay"], "rev-vdW-DF2": ["reacts too slowly to stay", "reacts too slowly to stay", "reacts too slowly to stay"], "optB88-vdW": ["reacts too slowly to stay", "reacts too slowly to stay", "reacts too slowly to stay"], "HSE06-D3(BJ)": ["reacts too slowly to stay", "reacts too slowly to stay", "reacts too slowly to stay"], "ωB97M-V": ["reacts too slowly to stay", "reacts too slowly to stay", "reacts too slowly to stay"]}}, "log10_of_the_precursor's_uptake_on_W(110)_over_that_on_SiO₂": {"without the inhibitor": {"r²SCAN+rVV10": [0.0, 0.0, 0.0], "rev-vdW-DF2": [0.1, 0.4, 1.0], "optB88-vdW": [0.0, 0.0, 0.1], "spread": [0.1, 0.4, 1.0]}}, "at_250_C": {"the inhibitor": "By r²SCAN+rVV10, on W(110) the inhibitor thins or decomposes, and on SiO₂ it reacts too slowly to stay. On W(110) heat breaks up a better-held molecule of the layer in very roughly 10^-6 s (C₂H₅O* → C₂H₅* + O*, -1.4 eV), though its fragments may rejoin. What that leaves can differ from the calculated gap. On W(110) H₂O removes a better-held molecule of the layer in about 10^-6 s (C₂H₅O* + H₂O → EtOH + OH*, -0.5 eV), which may only thin it, as it's crowded. What that leaves can differ from the calculated gap. On SiO₂ the inhibitor would react in about 10^2.5 s, so a longer dose or a slightly lower barrier would leave some of it.", "without the inhibitor": "By r²SCAN+rVV10, on W(110) the precursor binds by 3.1 eV and stays, and is assumed to be taken up at every collision, which is an upper limit, as any barrier on its way in is left out. On SiO₂ the precursor is taken up by reacting (O–H* + HfCl₄ → O–HfCl₃* + HCl), at about 10^4 s⁻¹. Its calculated uptake is within tenfold on the two by all 3 methods. It's over 1 s⁻¹ on both by all 3 methods."}}}